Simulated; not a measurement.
{"series": "Ga adatoms on faces of Nb", "what_changes": "the face", "about": "These values are gathered from the members' own records, and the series may have further members that aren't given here. A pair of members is compared in the methods that have both. The methods disagree on it if two put it in opposite orders, each by more than any stated margin, and it's otherwise too close to tell if one is within that margin. Signs are counted likewise. A percentage is null where the mean size is within the margin. Agreement between methods doesn't show that they're right.", "quantities": [{"quantity": "barrier for hopping, in the easiest direction, in eV", "methods_and_checks": ["Plane-wave PAW in the DFT code. Sites and paths were searched on a learned potential that was corrected to each member's first method, and were converged in every semilocal one, while any hybrid's values are single points. A barrier for hopping is the highest saddle on the lowest route that was found from the adatom's lowest site to a copy of it, less that site's energy. On flat faces, mostly of metals, r²SCAN+rVV10's barriers have a median error of 26% against 87 measurements, which misses our mark of 20%."], "members": [{"member": "Nb(100)", "r²SCAN+rVV10": 1.242, "PBEsol": 1.167, "RPBE": 1.03}, {"member": "Nb(110)", "r²SCAN+rVV10": 0.29, "PBEsol": 0.286, "RPBE": 0.22}], "agreement": {"margin": 0.02, "all methods": {"on_each_member's_sign": {"agree": 2, "disagree": 0}, "on_each_pair's_order": {"agree": 1, "disagree": 0}}, "PBEsol against r²SCAN+rVV10": {"on_each_member's_sign": {"agree": 2, "disagree": 0}, "on_each_pair's_order": {"agree": 1, "disagree": 0}, "mean_difference": -0.0395, "mean_absolute_difference_as_percent_of_the_mean_size": 5.2, "mean_absolute_difference_in_changes_between_members_as_percent_of_their_mean_size": 7.5}, "RPBE against r²SCAN+rVV10": {"on_each_member's_sign": {"agree": 2, "disagree": 0}, "on_each_pair's_order": {"agree": 1, "disagree": 0}, "mean_difference": -0.141, "mean_absolute_difference_as_percent_of_the_mean_size": 18.4, "mean_absolute_difference_in_changes_between_members_as_percent_of_their_mean_size": 14.9}}}, {"quantity": "adsorption energy, in eV", "methods_and_checks": ["Plane-wave PAW in the DFT code. Sites and paths were searched on a learned potential that was corrected to each member's first method, and were converged in every semilocal one, while any hybrid's values are single points. An adsorption energy is from the clean slab and the free atom, and is negative where the atom binds. Against 26 measured adsorption energies of metal atoms, nearly all on metals, r²SCAN+rVV10's median error is 26% (0.53 eV; always guessing the measured median gives 15%), and it binds too strongly in 21. That misses our mark of 10%."], "members": [{"member": "Nb(100)", "r²SCAN+rVV10": -4.333, "PBEsol": -4.32, "RPBE": -3.414}, {"member": "Nb(110)", "r²SCAN+rVV10": -3.397, "PBEsol": -3.389, "RPBE": -2.646}], "agreement": {"margin": 0.02, "all methods": {"on_each_member's_sign": {"agree": 2, "disagree": 0}, "on_each_pair's_order": {"agree": 1, "disagree": 0}}, "PBEsol against r²SCAN+rVV10": {"on_each_member's_sign": {"agree": 2, "disagree": 0}, "on_each_pair's_order": {"agree": 1, "disagree": 0}, "mean_difference": 0.0105, "mean_absolute_difference_as_percent_of_the_mean_size": 0.3, "mean_absolute_difference_in_changes_between_members_as_percent_of_their_mean_size": 0.5}, "RPBE against r²SCAN+rVV10": {"on_each_member's_sign": {"agree": 2, "disagree": 0}, "on_each_pair's_order": {"agree": 1, "disagree": 0}, "mean_difference": 0.835, "mean_absolute_difference_as_percent_of_the_mean_size": 21.6, "mean_absolute_difference_in_changes_between_members_as_percent_of_their_mean_size": 17.9}}}]}